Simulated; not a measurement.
{"formula": "SrY2Si2S8", "space_group": "Cc", "property": "Seebeck coefficient against doping and temperature", "of": {"carriers": "electrons"}, "method": {"name": "Boltzmann equation at a constant relaxation time, on r²SCAN's bands with spin–orbit coupling", "program": "The DFT code and BoltzTraP2 26.3.1", "known_error": "In our only tests with gaps over 1 eV in r²SCAN, on three oxides and TiCoSb, whose gaps reach 2.2 eV, it fell short of all 14 measured coefficients, typically by a third. Our checks add no k-points between the lines that a note describes, so a value can occasionally be off by several times what they show, above all where many bands cross near an edge, as in a supercell."}, "notes": ["Each mass is that of one parabolic band with as many electrons and the same conductivity or Seebeck coefficient.", "The values without an axis are for grains of all orientations side by side. In so low a symmetry the axes are the conductivity's principal ones, which are found anew at each doping and temperature.", "While one sign of carrier conducts, the coefficient depends on how the relaxation time changes with energy, and not on its length. The second set of values has scattering in proportion to the density of states, which in doped crystals missed measurements by more, nearly always falling short, and sometimes had the wrong sign.", "The highest power factor is sought among the dopings of 10¹⁷ to 10²¹ per cm³ that give the coefficient the carriers' own sign, and leave the Fermi level within 0.5 eV of the gap.", "Doping only moves the Fermi level in the static crystal's bands, which is crude at 10²¹ per cm³. Phonon drag and polarons are left out, and whether the crystal can be so doped or so heated isn't calculated.", "The remaining notes are on the crystal's structure and ground state.", "The gap in r²SCAN is typically 20 to 30% too narrow, by our tests."], "values": {"net_doping_per_cm3": [1e+18, 1e+19, 1e+20, 1e+21], "seebeck_coefficient_microvolt_per_K": {"300 K": [-700, -501, -303, -108], "600 K": [-746, -547, -348, -146], "900 K": [-773, -574, -376, -175]}, "seebeck_coefficient_with_scattering_by_density_of_states_microvolt_per_K": {"300 K": [-667, -469, -273, -92], "600 K": [-734, -536, -338, -142], "900 K": [-772, -573, -375, -179]}, "seebeck_coefficient_by_axis_microvolt_per_K": {"best conducting": {"300 K": [-693, -494, -296, -94], "600 K": [-733, -535, -336, -132], "900 K": [-762, -563, -365, -164]}, "second": {"300 K": [-705, -507, -309, -119], "600 K": [-753, -555, -356, -155], "900 K": [-780, -581, -383, -182]}, "third": {"300 K": [-708, -510, -312, -125], "600 K": [-758, -560, -361, -160], "900 K": [-783, -584, -386, -184]}}, "conductivity_over_relaxation_time_1e18_per_ohm_m_s": {"300 K": [0.0063, 0.063, 0.62, 4.9], "600 K": [0.0039, 0.039, 0.39, 3.3], "900 K": [0.0029, 0.029, 0.28, 2.5]}, "conductivity_over_relaxation_time_by_axis_1e18_per_ohm_m_s": {"best conducting": {"300 K": [0.0093, 0.093, 0.91, 6.9], "600 K": [0.0053, 0.053, 0.52, 4.2], "900 K": [0.0037, 0.036, 0.36, 3.0]}, "second": {"300 K": [0.0056, 0.056, 0.55, 4.5], "600 K": [0.0037, 0.037, 0.36, 3.2], "900 K": [0.0028, 0.028, 0.27, 2.5]}, "third": {"300 K": [0.0041, 0.041, 0.4, 3.3], "600 K": [0.0028, 0.028, 0.28, 2.4], "900 K": [0.0021, 0.021, 0.21, 1.9]}}, "fermi_level_above_the_conduction_band_bottom_eV": {"300 K": [-0.16, -0.1, -0.04, 0.04], "600 K": [-0.37, -0.25, -0.13, 0.01], "900 K": [-0.59, -0.41, -0.23, -0.04]}, "conductivity_mass_in_electron_masses": {"300 K": [4.4, 4.5, 4.6, 5.8], "600 K": [7.1, 7.2, 7.3, 8.6], "900 K": [9.9, 9.9, 10, 11]}, "seebeck_mass_in_electron_masses": {"300 K": [4.9, 4.9, 4.9, 4.0], "600 K": [3.5, 3.5, 3.5, 2.9], "900 K": [2.9, 2.9, 2.9, 2.6]}, "highest_power_factor_over_relaxation_time_1e10_W_per_m_K2_s": {"300 K": 7.8, "600 K": 7.8, "900 K": 7.7}, "doping_at_that_power_factor_per_cm3": {"300 K": 4e+20, "600 K": 6e+20, "900 K": 8e+20}, "seebeck_coefficient_at_that_power_factor_microvolt_per_K": {"300 K": -189, "600 K": -198, "900 K": -199}, "gap_of_these_bands_eV": 3.18}, "structure": {"cell": {"a": 15.244, "b": 9.079, "c": 10.101, "beta": 120.72}, "sites": [["Sr", "4a", 0, 0.0708, 0], ["Y", "4a", 0.1712, 0.4282, 0.4868], ["Y", "4a", 0.3264, 0.0986, 0.9985], ["Si", "4a", 0.0877, 0.2689, 0.7254], ["Si", "4a", 0.2572, 0.2358, 0.2692], ["S", "4a", 0.0019, 0.2708, 0.4801], ["S", "4a", 0.0067, 0.4047, 0.7957], ["S", "4a", 0.1062, 0.0594, 0.8255], ["S", "4a", 0.1115, 0.3221, 0.1937], ["S", "4a", 0.2369, 0.3472, 0.7951], ["S", "4a", 0.2665, 0.0166, 0.2068], ["S", "4a", 0.3235, 0.3634, 0.1637], ["S", "4a", 0.3341, 0.2437, 0.5143]], "relaxed_in": "r²SCAN", "starting_structure": "a guess, made by putting other elements into another crystal's structure, and relaxing or resizing it with learned potentials"}, "ground_state": {"method": "r²SCAN", "program": "dft", "energy_above_hull_meV_per_atom": 0, "magnetic_order": "none"}, "notes_on_the_results": {"notes": ["The bands have a gap of 3.18 eV, against a gap of 3.19 eV without spin–orbit coupling.", "Within 0.3 eV of their bottom, the conduction bands have minima at a point near k = (0.23, 0.35, −0.33) (4 valleys, in one spin–orbit branch), at the zone-boundary point k = (0.5, 0.5, −0.5) (2 valleys, in one spin–orbit branch, 0.01 eV higher), at the zone-boundary point k = (0, 0, 0.5) (one valley, 0.09 eV higher) and at the zone-boundary point k = (0.5, 0.5, 0) (2 valleys, 0.22 eV higher). Here k is in the reciprocal axes of the conventional cell. Valleys with a barrier of under 15 meV between them count as one. Where the coupling parts the spins, a valley that is named for a point may lie beside it. Where two bands cross, the interpolation can make the crossing look like a valley.", "The sums count the calculated bands' states within 1.2 eV of the band edges, with BoltzTraP2's limit on the Fermi function's argument (fd._FD_XMAX) set to 60. For the second set, our script finds the mean squared velocity at each energy in bins of 0.005 meV, on up to eight randomly shifted k-meshes.", "BoltzTraP2 interpolated the bands from 806 k-points that symmetry leaves distinct, and misses further points near the edges by about 1 meV. The crystal's lattice planes lie up to 8.7 Å apart, so each k-point near a band edge was put on a line of 16 across the zone, at right angles to those planes. As a check, the sums were repeated with lines of half as many, and with a Fourier series that is smoother from one line to the next, each time with other random shifts. That changes the given tables of Seebeck coefficients and conductivities by 2% or less, with a coefficient's size taken as at least 86 μV/K and at most 500."]}, "run_times": {"this_property": ["r²SCAN+SOC single point with band energies, 2 runs (26 atoms, 16 k-points): 29 s (bands at 23 k-points) and 2.1 min (bands at 73 k-points) on 16 vCPUs.", "r²SCAN+SOC single point with band energies, 4 runs (26 atoms, 16 k-points, bands at 187 k-points): 4.5 to 15 min each on 16 vCPUs (Intel Xeon), summing to 35 min.", "BoltzTraP2, band interpolation and Boltzmann transport, 3 runs (26 atoms, 50 bands): from 55 s to 96 s (both of those: 806 irreducible k-points) on 4 vCPUs (AMD EPYC), summing to 3.4 min.", "BoltzTraP2, band interpolation and search for valleys (26 atoms, 50 bands, 64 irreducible k-points): 2 s on 4 vCPUs (AMD EPYC).", "Together these used 10 vCPU-hours."]}}